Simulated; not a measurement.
{"formula": "MnCu5In2", "space_group": "P4/mmm", "property": "relaxed structure and formation energy", "method": {"name": "r²SCAN", "program": "dft", "known_error": "On magnetic metals in our tests, it missed measured formation enthalpies by 0.08 eV per atom and volumes by 2% on average. Its competing phases and elements may have used any of our builds. Put on one zero, their energies agreed within 0.13 meV per atom in nine of ten, but about one magnetic run in fifty ended in another state."}, "notes": ["A learned potential took the relaxation's first steps, and DFT finished it. No distortion of lower symmetry was looked for, except any that an order of spins or orbitals brings, so the crystal may be unstable against one.", "The hull is built from a list of measured and predicted phases of these elements, in the same method. Most of those were relaxed by a learned potential and then loosely by DFT, which in a few left the potential's cell as it was.", "In our tests the cohesive energies of 22 transition metals missed by 0.4 eV per atom on average, and a compound carries its elements' errors in proportion.", "The states at the Fermi level are averaged over about 0.1 eV.", "A label such as Cu1 counts that element's sites, in the structure's order.", "The formation energy is relative to antiferromagnetic δ-Mn (lower in r²SCAN than its usual form), fcc Cu and tetragonal In.", "Our list of phases has no other structure of this formula, so none was compared.", "r²SCAN can give a metal moments that are too large, or that the real one lacks, and can choose the wrong order."], "caution": "Some of these results are doubtful; see the notes after them.", "values": {"formation_energy_eV_per_atom": -0.008, "energy_above_hull_meV_per_atom": 54, "cohesive_energy_eV_per_atom": 3.45, "band_gap_eV": 0.0, "states_at_fermi_level_per_eV_per_atom": 0.25, "unenhanced_sommerfeld_coefficient_mJ_per_K2_per_mol_of_atoms": 0.58, "density_g_per_cm3": 8.75, "volume_Å3_per_atom": 14.29, "magnetic_order": "antiferromagnetic", "kind_of_order_is_decided_in_this_method": true, "net_moment_μB_per_formula_unit": 0.0, "dimensions_of_bonding": 3, "is_polar": false, "nearest_neighbours_Å": {"Cu–Cu": 2.63, "Cu–In": 2.63, "Mn–Cu": 2.67}, "neighbours": {"Mn": "8 Cu at 2.67 Å and 6 In (2 at 3.00 and 4 at 3.08 Å)", "Cu1": "8 Cu at 2.63 Å and 6 In (2 at 3.00 and 4 at 3.08 Å)", "Cu2": "8 Cu (2 at 2.63, 1 at 2.93 and 5 at 3.08 Å), 4 In (2 at 2.63 and 2 at 2.67 Å) and 2 Mn at 2.67 Å", "In1": "12 Cu (8 at 2.63 and 4 at 3.08 Å) and 2 Mn at 3.00 Å", "In2": "10 Cu (8 at 2.67 and 2 at 3.00 Å) and 4 Mn at 3.08 Å"}, "lowest_mixture_of_other_formulas": [{"formula": "MnCu4In", "space_group": "P6_3mc", "share_of_atoms": 0.75, "formation_energy_eV_per_atom": -0.062, "structure_is_from": "the Materials Project"}, {"formula": "CuIn", "space_group": "P6/mmm", "share_of_atoms": 0.25, "formation_energy_eV_per_atom": -0.061, "structure_is_from": "Alexandria"}], "energy_above_that_mixture_meV_per_atom": 54}, "structure": {"cell": {"a": 4.362, "c": 6.008}, "sites": [["Mn", "1a", 0, 0, 0], ["Cu", "1d", 0.5, 0.5, 0.5], ["Cu", "4i", 0, 0.5, 0.2564], ["In", "1b", 0, 0, 0.5], ["In", "1c", 0.5, 0.5, 0]], "relaxed_in": "r²SCAN", "before_relaxation": {"source": "a calculated one from the Open Quantum Materials Database", "space_group": "P4/mmm", "cell": {"a": 4.332, "c": 6.153}, "sites": [["Mn", "1a", 0, 0, 0], ["Cu", "1d", 0.5, 0.5, 0.5], ["Cu", "4i", 0, 0.5, 0.2523], ["In", "1b", 0, 0, 0.5], ["In", "1c", 0.5, 0.5, 0]]}}, "notes_on_the_results": {"notes": ["Against the structure on which the magnetic orders were first compared, the lowest one's relaxation strains the crystal by up to 1.0%."]}, "run_times": {"relaxation_and_ground_state": ["The learned potential PET-OMat, first guess at the structure, which DFT may not use (8 atoms): 6 s on 4 vCPUs (AMD EPYC).", "r²SCAN single point, 9 runs (spin-polarised): from 7 s (8 atoms, 72 k-points) to 27 s (16 atoms, 200 k-points, light settings) on 4 vCPUs (AMD EPYC), summing to 2.3 min.", "r²SCAN single point, 4 runs (spin-polarised): from 14 s (16 atoms, 384 k-points) to 20 s (32 atoms, 98 k-points, light settings) on 16 vCPUs (AMD EPYC), summing to 69 s.", "r²SCAN relaxation, 3 runs (spin-polarised): from 15 s (8 atoms, 360 k-points, 5 steps) to 27 s (16 atoms, 196 k-points, 7 steps) on 16 vCPUs (AMD EPYC), summing to 68 s.", "r²SCAN single point with band energies (16 atoms, 384 k-points, bands at 121 k-points, spin-polarised): 30 s on 16 vCPUs (AMD EPYC).", "Together these used 54 vCPU-minutes."]}}